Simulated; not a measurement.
{"formula": "BeH2", "space_group": "Ibam", "property": "phonon spectrum", "method": {"name": "harmonic phonons by finite displacements in r²SCAN", "program": "Our DFT code for the forces and phonopy 4.13 for the interpolation, with our own scripts for the force constants and sums", "known_error": "In our tests of r²SCAN on insulators without moments, the highest optical frequency at Γ, without any longitudinal shift, was typically 1.3% from the measured one (91 crystals) and the entropy at 298 K 1.2% (62), with nine in ten within about 6 and 4%, but one soft polar mode was 30% too low."}, "notes": ["The force constants are from frozen waves at 12 distinct wavevectors, on a superlattice that is at least 16 Å across.", "The LO–TO splitting is from Born charges and ε∞ found by perturbation theory in our DFT code with r²SCAN.", "The optical frequencies at Γ are without the shift of the longitudinal modes.", "The sums over the modes are given whether or not the crystal survives to each temperature, and leave out anharmonicity and thermal expansion.", "An instability between the calculated wavevectors could be missed, as could a weak one to a uniform strain.", "The Debye temperature is that of a Debye spectrum with the same mean frequency, and can lie far from the usual one, which rests on the sound waves.", "The dispersion's lines are in the reciprocal axes of the conventional cell, and run from Γ up to the wave that doubles the primitive cell. At ζ = 0 the longitudinal modes have their shift for that direction.", "Wavevectors q are in the reciprocal axes of the conventional cell.", "The remaining notes are on the crystal's structure and ground state.", "The gap in r²SCAN is typically 20 to 30% too narrow, by our tests."], "caution": "The crystal's structure or ground state is in some doubt; see the notes after the results.", "structure": {"cell": {"a": 4.102, "b": 8.953, "c": 7.635}, "sites": [["Be", "4a", 0, 0, 0.25], ["Be", "8j", 0.1225, 0.1681, 0], ["H", "8j", 0.2228, 0.8109, 0], ["H", "16k", 0.2252, 0.0883, 0.1518]], "relaxed_in": "r²SCAN", "starting_structure": "a measured one from the Crystallography Open Database"}, "values": {"has_imaginary_modes": false, "highest_frequency_cm-1": 2085, "optical_frequencies_at_gamma_cm-1": [110, 198, 232, 235, 253, 344, 345, 363, 428, 428, 463, 468, 478, 505, 514, 519, 534, 610, 627, 639, 663, 741, 752, 772, 777, 851, 856, 1087, 1097, 1255, 1272, 1279, 1288, 1308, 1314, 1330, 1334, 1336, 1336, 1904, 1926, 1943, 1952, 1964, 1974, 1987, 1990, 1999, 2030, 2033, 2061], "highest_longitudinal_frequency_at_gamma_cm-1": 2085, "frequencies_at_zone_boundary_cm-1": {"q = (0, 1/2, 1/2)": [134, 134, 154, 154, 270, 270, 285, 285, 303, 303, 335, 335, 422, 422, 475, 475, 505, 505, 564, 564, 627, 627, 660, 660, 720, 720, 823, 823, 856, 856, 1088, 1088, 1266, 1266, 1290, 1290, 1309, 1309, 1332, 1332, 1341, 1341, 1932, 1932, 1960, 1960, 1971, 1971, 1991, 1991, 2041, 2041, 2064, 2064], "q = (1/2, 1/2, 0)": [146, 158, 172, 248, 250, 296, 301, 322, 332, 354, 373, 389, 399, 402, 422, 427, 441, 492, 511, 566, 597, 631, 661, 689, 703, 763, 793, 796, 802, 847, 1173, 1193, 1196, 1206, 1269, 1297, 1299, 1328, 1340, 1347, 1361, 1412, 1911, 1930, 1946, 1957, 1988, 1990, 2005, 2016, 2033, 2037, 2046, 2046], "q = (0, 0, 1)": [161, 174, 198, 223, 238, 264, 286, 292, 296, 309, 312, 337, 373, 417, 489, 498, 510, 517, 527, 582, 623, 636, 652, 658, 734, 751, 774, 843, 858, 861, 1082, 1087, 1269, 1271, 1292, 1296, 1300, 1311, 1324, 1327, 1338, 1357, 1917, 1935, 1972, 1974, 1975, 1977, 1983, 2014, 2035, 2038, 2050, 2071], "q = (1/2, 0, 1/2)": [201, 201, 216, 216, 273, 273, 294, 294, 344, 344, 357, 357, 417, 417, 427, 427, 465, 465, 525, 525, 630, 630, 679, 679, 719, 719, 799, 799, 829, 829, 1190, 1190, 1192, 1192, 1294, 1294, 1299, 1299, 1343, 1343, 1393, 1393, 1931, 1931, 1941, 1941, 1989, 1989, 2012, 2012, 2039, 2039, 2043, 2043]}, "dispersion_cm-1": {"(ζ, 0, 0)": {"ζ = 0": [0, 0, 0, 110, 198, 232, 235, 253, 345, 345, 363, 429, 429, 463, 475, 479, 505, 514, 519, 534, 610, 627, 639, 663, 741, 752, 772, 777, 851, 856, 1088, 1097, 1255, 1272, 1279, 1288, 1308, 1314, 1330, 1336, 1336, 1405, 1904, 1926, 1943, 1952, 1964, 1987, 1990, 1999, 2030, 2033, 2060, 2072], "ζ = 1/2": [142, 193, 216, 230, 238, 251, 302, 321, 334, 334, 391, 393, 398, 416, 422, 431, 446, 485, 515, 543, 618, 623, 661, 696, 697, 763, 794, 796, 802, 847, 1175, 1190, 1193, 1210, 1269, 1297, 1299, 1328, 1340, 1347, 1361, 1413, 1911, 1930, 1947, 1958, 1986, 1988, 2009, 2016, 2033, 2037, 2041, 2049], "ζ = 1": [161, 174, 198, 223, 238, 264, 286, 292, 296, 309, 312, 337, 373, 417, 489, 498, 510, 517, 527, 582, 623, 636, 652, 658, 734, 751, 774, 843, 858, 861, 1082, 1087, 1269, 1271, 1292, 1296, 1300, 1311, 1324, 1327, 1338, 1357, 1917, 1935, 1972, 1974, 1975, 1977, 1983, 2014, 2035, 2038, 2050, 2071]}, "(0, ζ, 0)": {"ζ = 0": [0, 0, 0, 110, 198, 232, 235, 253, 344, 345, 363, 429, 429, 463, 468, 479, 505, 516, 519, 534, 610, 627, 639, 663, 741, 752, 777, 849, 851, 856, 1087, 1097, 1256, 1272, 1279, 1288, 1308, 1314, 1334, 1336, 1336, 1357, 1904, 1926, 1943, 1964, 1974, 1986, 1990, 1999, 2030, 2033, 2061, 2085], "ζ = 1/2": [100, 115, 173, 196, 218, 226, 253, 257, 302, 326, 345, 405, 417, 426, 478, 479, 510, 520, 525, 580, 601, 627, 652, 658, 743, 746, 776, 845, 855, 859, 1086, 1089, 1262, 1271, 1287, 1290, 1305, 1313, 1329, 1332, 1337, 1357, 1910, 1930, 1960, 1965, 1978, 1983, 1987, 1997, 2032, 2040, 2055, 2080], "ζ = 1": [161, 174, 198, 223, 238, 264, 286, 292, 296, 309, 312, 337, 373, 417, 489, 498, 510, 517, 527, 582, 623, 636, 652, 658, 734, 751, 774, 843, 858, 861, 1082, 1087, 1269, 1271, 1292, 1296, 1300, 1311, 1324, 1327, 1338, 1357, 1917, 1935, 1972, 1974, 1975, 1977, 1983, 2014, 2035, 2038, 2050, 2071]}, "(0, 0, ζ)": {"ζ = 0": [0, 0, 0, 110, 198, 232, 235, 253, 344, 345, 363, 429, 429, 463, 468, 479, 505, 514, 519, 534, 610, 639, 643, 663, 752, 772, 777, 819, 851, 856, 1087, 1097, 1255, 1272, 1279, 1296, 1308, 1314, 1330, 1334, 1336, 1336, 1926, 1943, 1952, 1964, 1974, 1987, 1990, 1999, 2030, 2033, 2058, 2061], "ζ = 1/2": [100, 143, 183, 189, 216, 231, 278, 283, 314, 321, 329, 399, 409, 415, 464, 476, 491, 526, 537, 586, 617, 636, 646, 670, 707, 759, 795, 832, 853, 858, 1084, 1092, 1263, 1269, 1284, 1296, 1309, 1310, 1327, 1331, 1338, 1345, 1931, 1942, 1947, 1970, 1975, 1978, 1982, 2006, 2032, 2051, 2054, 2059], "ζ = 1": [161, 174, 198, 223, 238, 264, 286, 292, 296, 309, 312, 337, 373, 417, 489, 498, 510, 517, 527, 582, 623, 636, 652, 658, 734, 751, 774, 843, 858, 861, 1082, 1087, 1269, 1271, 1292, 1296, 1300, 1311, 1324, 1327, 1338, 1357, 1917, 1935, 1972, 1974, 1975, 1977, 1983, 2014, 2035, 2038, 2050, 2071]}}, "density_of_states": {"bin_width_cm-1": 200, "percent_of_modes": [5, 18, 14, 13, 5, 4, 18, 1, 0, 13, 10]}, "mean_frequency_cm-1": 991, "mean_frequency_by_element_cm-1": {"Be": 500, "H": 1237}, "debye_temperature_of_the_mean_frequency_K": 1902, "widest_gap_cm-1": 490, "branch_groups": [{"branches": 30, "range_cm-1": [0, 861], "kinetic_energy_percent": {"Be": 53, "H": 47}}, {"branches": 12, "range_cm-1": [1082, 1414], "kinetic_energy_percent": {"H": 89, "Be": 11}}, {"branches": 12, "range_cm-1": [1904, 2085], "kinetic_energy_percent": {"H": 95}}], "zero_point_energy_meV_per_atom": 184.4, "vibrational_free_energy_meV_per_atom": {"50 K": 184, "100 K": 184, "200 K": 182, "298 K": 176, "600 K": 140, "1000 K": 54}, "vibrational_entropy_J_per_K_mol_atoms": {"50 K": 0.1, "100 K": 1.0, "200 K": 3.9, "298 K": 7.0, "600 K": 15.9, "1000 K": 25.3}, "isochoric_heat_capacity_J_per_K_mol_atoms": {"50 K": 0.4, "100 K": 2.3, "200 K": 6.4, "298 K": 9.5, "600 K": 16.0, "1000 K": 20.4}, "isochoric_specific_heat_at_298_K_J_per_g_K": 2.6, "mean_on_site_force_constant_N_per_m": {"Be": 217, "H": 112}, "rms_displacement_along_one_axis_at_298_K_Å": {"Be": 0.109, "H": 0.17}, "rms_displacement_along_one_axis_at_0_K_Å": {"Be": 0.075, "H": 0.143}, "rms_displacement_by_axis_at_298_K_Å": {"Be": {"a": 0.114, "b": 0.106, "c": 0.106}, "H": {"a": 0.155, "b": 0.175, "c": 0.18}}}, "measured": ["Measured on BeH2 (phase not stated): standard entropy 5.86 J/(K·mol of atoms) (298 K).", "Measured on BeH2 (phase not stated): standard entropy 4.2 cal/(mol K) (298 K)."], "ground_state": {"method": "r²SCAN", "program": "our DFT code", "energy_above_hull_meV_per_atom": 0, "magnetic_order": "none"}, "notes_on_the_results": {"notes": ["The zone's boundary is listed only where a wave doubles the cell. The softest mode there has 76% of its kinetic energy on Be and 24% on H. H moves furthest.", "The remaining notes are on the crystal's structure and ground state.", "Only estimates put some other structures of this formula higher, so one may still be lower. They rest partly on a stored DFT result in ABINIT's r²SCAN, shifted by a fit to the scale of our DFT code's r²SCAN, and partly on a structure that a learned potential relaxed, and DFT didn't."]}, "run_times": {"this_property": ["Our DFT code, r²SCAN single point (18 atoms, 128 k-points): 11 s on 4 vCPUs (AMD EPYC).", "Our DFT code, r²SCAN single point, 153 runs: from 4 s (18 atoms, 128 k-points) to 15 s (72 atoms, 32 k-points) on 16 vCPUs, summing to 24 min.", "Our DFT code, r²SCAN DFPT permittivity and Born charges with their ground state (18 atoms, 81 k-points, further k-points of its own for the field's response): 7 s on 4 vCPUs (AMD EPYC 9R45).", "phonopy, phonon spectrum and thermal properties from given force constants (18 atoms): 8 s on 4 vCPUs (AMD EPYC).", "phonopy, phonon density of states from given force constants (18 atoms): 5 s on 4 vCPUs (AMD EPYC).", "phonopy, phonon dispersion from given force constants (18 atoms): 3 s on 4 vCPUs (AMD EPYC).", "Together these used 6.5 vCPU-hours."]}}